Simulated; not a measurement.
{"formula": "ZnTiO3", "space_group": "R3c", "property": "doping limits", "method": {"name": "r²SCAN supercells of the charged native defects, at one k-point, corrected for their size, and set against HSE06's band edges", "program": "VASP 6.6.1, with our DFT code for the band edges and the permittivity, and pydefect 0.10.1 for the correction", "known_error": "Where two crystals' limits differed by 0.75 eV or more, the one with the lower value had reached the higher measured carrier density in 26 of 26 p-type pairs, mostly against three oxides, and 36 of 47 n-type ones, and in wide gaps the limits can be too hopeful by 0.7 eV or more."}, "notes": ["The limits are from vacancies of Zn, Ti and O; interstitial Zn, Ti and O; the antisites O on Zn, O on Ti, Zn on O, Ti on O, Ti on Zn and Zn on Ti. Net charges are in brackets, with any spin. With its electrons paired, each is taken at its usual charges, or, if it has none, at growing charges of both signs, up to one that is too great for it, and beyond 4 only as far as its ions' full charges lead. Unpaired electrons are tried where one of those states has a level for them. A listed state needn't be the defect's stable one anywhere in the gap, and at a high charge may include carriers that the host traps beside it. The supercell has 80 atoms, and its images lie 10.2 Å apart. There, at one mean-value k-point, away from Γ, VASP relaxed 65 defect structures with PBEsol, and then, with r²SCAN, each defect's best at each charge that it held. A relaxation stops, often at its first step in the second functional, once it is predicted to gain under 4 meV more in the first or 8 meV in the second, and that gain is counted. One that runs out of steps may have up to 50 meV left. The size correction (after Kumagai and Oba) uses a static permittivity of 28 to 37 by axis.", "A limit is the Fermi level at which the first of these native defects costs nothing, and says nothing of whether a dopant dissolves or is shallow.", "The remaining notes are on the crystal's structure and ground state.", "A real form can lie above another if it is made at high pressure or temperature. DFT can also misrank two forms, as r²SCAN puts rutile above anatase, and hcp Co above bcc.", "In a wide-gap oxide of Ti, V, Nb, Ta, Mo or W, the gap in r²SCAN is typically 0 to 15% below the measured edge of absorption, by our tests."], "values": {"host_band_gap_eV": 4.57, "p_type_limit_above_valence_band_eV": 2.05, "n_type_limit_below_conduction_band_eV": 0.91, "growth_for_these_limits": "the best for each doping"}, "structure": {"cell": {"a": 5.083, "c": 13.752}, "sites": [["Zn", "6a", 0, 0, 0], ["Ti", "6a", 0, 0, 0.2204], ["O", "18b", 0.0429, 0.3434, 0.2829]], "relaxed_in": "r²SCAN", "starting_structure": "a calculated one from the Materials Project"}, "ground_state": {"method": "r²SCAN", "program": "our DFT code", "energy_above_hull_meV_per_atom": 35, "magnetic_order": "none"}, "notes_on_the_results": {"notes": ["Aligned by the mean electrostatic potential, HSE06's valence-band top lies 0.78 eV below r²SCAN's, and its conduction-band bottom 0.54 eV above r²SCAN's, whose gap is 3.25 eV with the supercell's settings. HSE06 can make a gap this wide too narrow, and both limits too hopeful. In our tests the limits were up to 0.7 eV too hopeful in main-group oxides and nitrides, and the gaps fell shortest in salts, while those of titanates and a tantalate were about right. The chemical potentials are bounded by the crystal's competing phases, calculated in our DFT code with r²SCAN at 0 K, and by O₂ at 1000 K and 1 bar, with free energies from CODATA and the NIST-JANAF tables. Any lower form of its own formula is ignored. These energies put the crystal 35 meV per atom above its competing phases of other formulas, so it is taken as level with them, which narrows the chemical potentials' range or fixes them.", "p-type limit: 2.05 eV, counted from the valence-band top into the gap. With the Fermi level there, Ti on Zn (2+) costs nothing. This is with chemical potentials, counted from the elements at 0 K, of −2.17 eV for Zn, −7.85 eV for Ti and −1.10 eV for O, in equilibrium with O₂ gas at 1000 K and 1 bar, solid ZnO from the Materials Project and solid Zn₂Ti₃O₈ from the Materials Project.", "In that growth, with the Fermi level at the valence-band top, the formation energies, in the order in which the donors would pin it, are −4.10 eV for Ti on Zn (2+), −5.46 eV for interstitial Ti (4+), −2.18 eV for the O vacancy (2+), −6.47 eV for Ti on O (6+), −2.09 eV for interstitial Zn (2+), −4.10 eV for Zn on O (4+), −2.54 eV for interstitial Ti (3+, spin 1/2), −3.81 eV for Zn on O (5+, spin 1/2), −3.76 eV for Ti on O (5+, spin 1/2), −2.01 eV for interstitial Zn (3+, spin 1/2), −0.60 eV for Ti on Zn (+, spin 1/2), −1.13 eV for Zn on O (3+, spin 1/2), −1.23 eV for Ti on O (4+), 1.67 eV for Ti on O (3+, spin 1/2), 1.29 eV for Zn on O (2+), 3.38 eV for O on Zn (2+), 5.07 eV for Ti on O (2+), 3.86 eV for O on Zn (+, spin 1/2) and 8.79 eV for Ti on O (+, spin 1/2). Where a defect costs more at a greater charge, by these energies it never takes that charge with the Fermi level in the gap. Ti on Zn (2+) has 6 O at 1.89 to 2.08 Å, where Zn had 6 O at 2.01 to 2.24 Å.", "n-type limit: 0.91 eV, counted from the conduction-band bottom into the gap. With the Fermi level there, Zn on Ti (2−) costs nothing. This is with chemical potentials, counted from the elements at 0 K, of 0.00 eV for Zn, −3.50 eV for Ti and −3.27 eV for O, in equilibrium with elemental Zn, solid ZnO from the Materials Project and solid Zn₂Ti₃O₈ from the Materials Project.", "In that growth, with the Fermi level at the conduction-band bottom, the formation energies, in the order in which the acceptors would pin it, are −1.83 eV for Zn on Ti (2−), −1.55 eV for the Zn vacancy (2−), −1.93 eV for the Ti vacancy (4−), 0.17 eV for O on Zn (4−), 1.02 eV for interstitial O (2−), 2.87 eV for O on Ti (4−), 2.30 eV for O on Zn (3−, spin 1/2), 3.55 eV for O on Zn (2−), 5.38 eV for O on Ti (3−, spin 1/2), 2.50 eV for Zn on Ti (−, spin 1/2), 3.56 eV for interstitial O (−, spin 1/2), 7.77 eV for O on Ti (2−), 6.21 eV for O on Zn (−, spin 1/2) and 10.52 eV for O on Ti (−, spin 1/2). Zn on Ti (2−) has 6 O at 1.99 to 2.20 Å, where Ti had 6 O at 1.86 to 2.12 Å.", "O on Zn (4+), O on Zn (3+), O on Ti (2+) and O on Ti (+) are left out, since each doesn't hold that charge here, and takes electrons from the valence band or from distant atoms. The Zn vacancy (3−), O on Zn (5−), O on Ti (6−), O on Ti (5−), Zn on O (2−), Zn on O (−), Ti on O (2−) and Ti on O (−) are left out, since each doesn't hold that charge here, and gives electrons to the conduction band or to distant atoms. Whether a defect holds a charge was tested only in PBEsol or r²SCAN, so a state that is left out might be held with the Fermi level between r²SCAN's band edge and HSE06's. A hole or an electron in a wide orbital that is made of a band's own states is taken to move with that band's edge from r²SCAN to HSE06. The formation energies above include that change, which is 0.78 eV for interstitial Zn (3+, spin 1/2), 0.78 eV for Zn on O (5+, spin 1/2) and 0.78 eV for Zn on Ti (−, spin 1/2).", "The remaining notes are on the crystal's structure and ground state.", "Another structure of this formula, one from the Materials Project in space group R-3, lies 26 meV per atom below the crystal."]}, "run_times": {"this_property": ["Our DFT code, r²SCAN single point (10 atoms, 108 k-points): 6 s on 4 vCPUs (Intel Xeon 6975P-C).", "Our DFT code, HSE06 single point with band energies (10 atoms, 4×4×4 k-mesh, bands at 2 k-points): 19 s on 16 vCPUs (AMD EPYC).", "Our DFT code, r²SCAN single point with band energies (10 atoms, 6×6×6 k-mesh, bands at 4 k-points): 11 s on 4 vCPUs (AMD EPYC).", "Our DFT code, r²SCAN DFPT Γ-point phonons, permittivity and Born charges with their ground state (10 atoms, 108 k-points, further k-points of its own for the field's response): 24 s on 4 vCPUs (AMD EPYC 9R45).", "pydefect, finite-size charge corrections, 99 runs: 1 to 3 s each on 4 vCPUs (AMD EPYC), summing to 3.6 min.", "Its runs, timed or not, include those on the perfect crystal, and any on an element, but not those behind its hull of competing phases."]}}